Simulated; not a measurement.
{"formula": "EuCr2F12", "space_group": "P-1", "property": "band gap", "method": {"name": "HSE06, without phonons or spin–orbit coupling", "program": "dft", "known_error": "In our tests on 44 magnetic insulators of 3d metals, HSE06 missed the measured gap, mostly an edge of absorption, by 0.7 eV on average, and was usually too wide."}, "notes": ["HSE06 can hold up moments and open a false gap in a compound that is really a metal, as many with one d electron or a mixed valence are.", "HSE06 with spin–orbit coupling isn't set up here for magnets.", "Spin–orbit coupling, which is left out, splits a partly filled f shell, and may change this gap markedly.", "Coordinates of k are in the reciprocal axes of the conventional cell.", "The remaining notes are on the crystal's structure and ground state.", "r²SCAN can make the volume of a compound of divalent Eu 5% too small. It also binds trivalent Eu too weakly, by about 0.6 eV for each Eu atom beyond its usual error, in our test against measurement.", "r²SCAN+U+rVV10 can choose the wrong magnetic order, or give one to a crystal that really has none.", "With a U, an order of the d orbitals can distort a crystal far more than it really does."], "caution": "The crystal's structure or ground state is in some doubt; see the notes after the results.", "values": {"band_gap_eV": 1.15, "gap_type": "direct", "valence_top_at": "zone-boundary point k = (0.5, −0.5, 0.5)", "conduction_bottom_at": "zone-boundary point k = (0.5, −0.5, 0.5)", "least_direct_gap_eV": 1.15, "band_gap_with_spin_orbit_eV": null, "sizes_of_the_largest_moments_within_atomic_spheres_μB": {"Eu": 5.9, "Cr": 1.54}}, "structure": {"cell": {"a": 4.689, "b": 9.253, "c": 9.734, "alpha": 119.61, "beta": 93.65, "gamma": 99.68}, "sites": [["Eu", "2i", 0.0023, 0.2321, 0.0103], ["Cr", "2i", 0.2708, 0.336, 0.7367], ["Cr", "2i", 0.3196, 0.8247, 0.7266], ["F", "2i", 0.027, 0.3156, 0.2845], ["F", "2i", 0.0745, 0.7744, 0.2556], ["F", "2i", 0.1352, 0.3953, 0.6104], ["F", "2i", 0.1517, 0.911, 0.632], ["F", "2i", 0.1679, 0.5207, 0.9078], ["F", "2i", 0.1842, 0.98, 0.9144], ["F", "2i", 0.3369, 0.0056, 0.2027], ["F", "2i", 0.3609, 0.1648, 0.5851], ["F", "2i", 0.3781, 0.5219, 0.1997], ["F", "2i", 0.3921, 0.2749, 0.8843], ["F", "2i", 0.4356, 0.6694, 0.5704], ["F", "2i", 0.4627, 0.7655, 0.8714]], "relaxed_in": "r²SCAN+U+rVV10 (U = 1 eV on Cr)", "starting_structure": "a guess, made by putting other elements into another crystal's structure, and relaxing or resizing it with learned potentials"}, "ground_state": {"method": "r²SCAN+U+rVV10", "program": "dft", "energy_above_hull_meV_per_atom": 45, "band_gap_eV": 0.0, "magnetic_order": "ferromagnetic", "kind_of_order_is_decided_in_this_method": false}, "notes_on_the_results": {"notes": ["Both edges belong to the majority spin.", "The conduction bands are as low at a point near k = (0.25, 0, −0.5), to within 0.01 eV.", "The structure was relaxed as a metal's, since r²SCAN+U+rVV10 leaves it no gap.", "The remaining notes are on the crystal's structure and ground state.", "The crystal's relaxation began in space group P-1 with 15 atoms in the primitive cell, and didn't keep that symmetry.", "Its Eu has a moment of about 6 μB, which marks it as trivalent, or nearly so. The real trivalent ion has no moment in its ground state, since its orbital moment, which is left out here, cancels its spin. r²SCAN+U+rVV10 also puts its one empty majority-spin 4f level at or just above the Fermi level, which closes any real gap or makes it far too narrow.", "The magnetic order is undecided, since an order that lay near or below parallel spins in rougher runs has no final run on this structure.", "r²SCAN puts europium's filled 4f states too high, which often closes a gap, and then makes its magnetic order unreliable. In that functional the crystal's electrons nearly fill whole bands, so the real one may well be a semiconductor."]}, "run_times": {"this_property": ["HSE06 single point with band energies, 2 runs (30 atoms, 48 k-points, spin-polarised): 3.1 min (bands at 7 k-points) and 3.7 min (bands at 6 k-points) on 32 vCPUs (Intel Xeon)."]}}